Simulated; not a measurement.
{"formula": "La3RuCu", "space_group": "P-1", "property": "Bader charges", "method": {"name": "r²SCAN, with Bader's analysis of the density", "program": "our DFT code", "known_error": "In our tests on over 100 crystals, our DFT code's and VASP's mean charges of an element differed by 0.01 e in the median, and by about 0.3 e at most, in perchlorates, where our DFT code's match a calculation with all the electrons."}, "notes": ["Sites are numbered by element in the order of the structure's list, and are given only where an element's atoms differ by 0.05 e or more.", "A Bader charge is not an oxidation state: in a salt it's usually smaller, and in an alloy it also counts how the atoms share the space.", "Our own script averages the atoms' charges, and gives any maximum of the density on a bond between two like atoms of a non-metal or metalloid to those atoms.", "Electrons between the atoms, as in an electride, count as an atom's unless the density has a maximum there."], "values": {"mean_charges_e": {"La": 0.92, "Ru": -1.6, "Cu": -1.17}, "charges_of_unlike_sites_e": {"La1": 0.83, "La2": 0.87, "La3": 1.07}, "mean_basin_volumes_Å3": {"La": 28.2, "Ru": 28.5, "Cu": 24.5}}, "structure": {"cell": {"a": 5.976, "b": 6.936, "c": 7.492, "alpha": 72.42, "beta": 83.98, "gamma": 68.41}, "sites": [["La", "2i", 0.0489, 0.4274, 0.2912], ["La", "2i", 0.2553, 0.791, 0.922], ["La", "2i", 0.3983, 0.841, 0.374], ["Ru", "2i", 0.098, 0.1329, 0.6035], ["Cu", "2i", 0.2921, 0.175, 0.9764]], "relaxed_in": "r²SCAN", "starting_structure": "a calculated one from the Alexandria database"}, "ground_state": {"method": "r²SCAN", "program": "our DFT code", "energy_above_hull_meV_per_atom": 64, "magnetic_order": "none"}, "run_times": {"this_property": ["Our DFT code, r²SCAN single point with Bader charges (10 atoms, 360 k-points): 51 s on 16 vCPUs (Intel Xeon)."]}}